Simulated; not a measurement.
{"material": "amorphous SiO₂/largely crystalline HfO₂ with an oxide layer of 50% Ca and 50% Zr", "family": "dipole layers between amorphous silica and largely crystalline hafnia", "design": {"dopant": "Zr", "codopant": "Ca", "share": 50}, "added_cations_1e14_per_cm2": {"Ca": 3.63, "Zr": 3.63}, "method": "Learned potentials made this structure. NEP89 quenched the two films, and PET-MAD relaxed them, and then, with every mass set to 25 u, melted the middle of the stack at 5000 K, held it at 3200 K for 4.5 ps, cooled it to 1400 K in 9 ps and then to 100 K, and relaxed it. r²SCAN at 500 eV (PAW, Γ point, dipole correction) then relaxed it for up to 12 steps, towards 0.12 eV/Å. Atoms tagged 0 stayed where the potentials put them, and those tagged 2 moved as one body. The undoped stacks' and crystalline oxides' values were calculated beforehand in the DFT code, with the same PAW files. A threshold shift is the vacuum step of a blank, which is the same stack with a layer of HfO₂, less this stack's.", "check_against_measurements": "This method missed its check: for six elements, differences between mean shifts were 0.32 V off, where 0.25 was allowed and predicting no change gives 0.44. That supports a large change's direction, and not its size. The other quantities are unchecked. No measured shift was compared for Ca. No measured shift was compared for Zr.", "limits": "There is no silicon channel, gate metal or fixed charge, and the layer was put at the interface by hand. The potentials have no explicit long-range electrostatics. PET-MAD's energies favour large dipoles more than r²SCAN's do, so it probably exaggerates differences between layers. The slab's free faces can set its gap. The melt's height is fixed by an assumed volume for each oxide, which the added thickness mostly repeats.", "note": "This is one small glass. Its step scatters from glass to glass by 0.6 to 1.2 V, depending on the layer, so only the mean of many is a prediction. A state's shares are as the DFT code divides it among the atoms, and another division would give other shares.", "zero_of_the_shifts": "The blank only adds HfO₂ to HfO₂, which should shift nothing, yet its vacuum step lies 0.26 ± 0.05 V from that of the stack with no layer, for an unknown cause. So the zero of these shifts is unsure by about that much, and those from the blank were mostly more negative than the measured ones.", "threshold_shift_of_all_cells_V": {"mean": -0.482, "standard_error": 0.075, "cells": 127, "mean_from_the_stack_with_no_layer": -0.213}, "r2SCAN": {"vacuum_step_hafnia_less_silica_eV": -1.0, "slab_gap_eV": 3.654, "highest_filled_state_shares": {"O": 0.94, "Si": 0.01, "Hf": 0.01, "Zr": 0.02, "Ca": 0.02}, "lowest_empty_state_shares": {"O": 0.41, "Si": 0.0, "Hf": 0.57, "Zr": 0.02, "Ca": 0.0}, "threshold_shift_V": -0.549, "largest_force_left_eV_per_angstrom": 0.19, "dopants": {"Ca": {"effective_coordination_number": 5.02, "oxygen_bond_angstrom": 2.325, "share_of_its_oxygens_on_Si": 0.65, "share_of_its_oxygens_on_Hf": 0.53}, "Zr": {"effective_coordination_number": 4.78, "oxygen_bond_angstrom": 2.05, "share_of_its_oxygens_on_Si": 0.21, "share_of_its_oxygens_on_Hf": 0.74}}, "Si_O_Si_bridges": 39, "oxygens_on_one_Si": 18, "O_O_bonds": 0}, "structure_from_the_learned_potentials": {"cell_angstrom": [10.5, 10.5, 29.0], "elements": "O O Si O O O O O O O Si O O O Si Si O O Si Si O O Si Si O O Si O Si Si O Si Si Si Si Si O Si Si O Si O Si O O O O O Si O O O O O O Si O O O O O O O Si O O Si O O O O O Hf O O Hf O O O O O Hf Hf Hf O Hf O O O O Hf O O O Hf O O Hf Hf O O O O O O O Hf O O O Hf Hf Hf O O O O O O O O Hf O O O Hf Hf Hf O Hf O Hf O O Hf O O O O Hf Hf Hf O O Zr O Zr Ca O O O O O O Zr Ca O Zr Ca O Ca O O O", "tags": "01011101001011010000100101111100011100000000010100001111011111011111100021121221221111222221221111221121121221112112212122112112122221121122122111111111111111111111", "positions_angstrom": [[8.918, 8.432, 8.391], [3.258, 0.269, 12.222], [9.775, 1.052, 7.157], [7.802, 10.08, 10.158], [7.175, 5.679, 14.728], [5.558, 0.678, 11.112], [4.837, 8.443, 7.989], [6.597, 6.187, 17.233], [6.283, 1.078, 8.605], [0.777, 1.049, 6.57], [8.44, 8.596, 9.949], [5.702, 6.305, 5.561], [0.776, 0.359, 11.148], [9.675, 8.141, 10.849], [7.134, 6.383, 6.433], [1.63, 0.037, 12.547], [3.78, 4.45, 5.306], [2.109, 9.531, 5.445], [1.842, 8.138, 6.286], [5.511, 2.351, 7.959], [8.328, 1.746, 13.278], [2.535, 3.349, 7.259], [4.111, 5.93, 5.956], [8.639, 3.409, 10.434], [6.579, 3.515, 7.736], [8.099, 7.954, 15.962], [0.435, 1.415, 9.988], [7.301, 7.561, 10.652], [8.449, 1.963, 14.864], [8.324, 8.803, 17.314], [4.159, 5.885, 7.58], [8.142, 3.76, 7.458], [2.794, 3.078, 8.828], [1.969, 4.821, 11.292], [5.772, 7.352, 11.281], [7.765, 6.356, 16.089], [8.94, 2.442, 6.858], [2.239, 0.499, 6.143], [9.228, 8.556, 6.8], [8.087, 7.658, 6.031], [5.133, 6.892, 8.424], [8.111, 5.044, 6.433], [3.501, 2.99, 5.995], [4.367, 2.756, 9.028], [4.866, 2.257, 6.485], [10.068, 2.628, 10.669], [2.849, 6.98, 5.638], [8.527, 4.525, 11.576], [3.508, 9.333, 8.318], [3.264, 0.193, 7.424], [6.653, 6.576, 7.975], [2.259, 8.384, 7.855], [4.963, 6.693, 10.021], [2.659, 6.079, 12.125], [0.504, 5.466, 10.873], [4.313, 10.099, 11.222], [0.204, 7.961, 6.343], [1.851, 3.583, 12.304], [7.484, 2.266, 10.565], [10.33, 3.988, 18.46], [1.136, 2.502, 16.308], [1.53, 8.96, 12.896], [8.663, 4.085, 8.969], [6.84, 0.863, 10.102], [3.542, 9.799, 9.839], [9.083, 5.612, 16.632], [5.765, 5.42, 13.859], [1.815, 1.9, 9.326], [2.56, 4.355, 9.822], [9.102, 10.183, 6.548], [2.8, 1.732, 5.212], [9.939, 0.973, 8.777], [10.397, 8.005, 23.361], [5.332, 0.213, 20.151], [4.641, 2.604, 19.946], [6.896, 2.757, 23.363], [2.107, 2.58, 19.601], [1.649, 4.051, 23.735], [3.396, 1.282, 21.974], [3.371, 9.305, 18.961], [10.395, 9.257, 21.777], [3.397, 2.756, 23.361], [0.16, 4.286, 16.341], [10.476, 9.635, 19.529], [9.838, 9.325, 17.537], [6.873, 6.169, 19.249], [8.647, 1.612, 23.788], [3.396, 6.533, 21.976], [6.898, 6.532, 21.975], [8.645, 9.3, 23.735], [8.647, 5.42, 22.263], [1.865, 5.472, 20.103], [10.398, 6.535, 21.972], [1.646, 1.61, 23.786], [0.355, 0.705, 16.532], [8.101, 7.886, 18.711], [2.708, 7.514, 15.32], [10.489, 2.586, 19.784], [3.397, 8.006, 23.362], [5.146, 1.61, 23.787], [1.604, 0.119, 20.227], [5.599, 7.872, 19.72], [10.396, 1.283, 21.975], [0.012, 1.027, 18.517], [4.639, 5.485, 15.065], [5.147, 6.86, 23.787], [3.437, 4.113, 19.507], [6.896, 9.256, 21.779], [10.396, 4.007, 21.781], [7.136, 9.883, 17.602], [3.556, 7.54, 19.78], [6.806, 9.47, 19.595], [6.898, 8.005, 23.362], [1.165, 5.848, 17.382], [8.616, 2.342, 20.219], [5.142, 4.051, 23.736], [8.643, 4.052, 23.737], [3.775, 0.8, 17.537], [6.897, 1.283, 21.976], [3.518, 7.065, 17.874], [8.649, 6.86, 23.788], [5.146, 0.17, 22.262], [6.798, 4.247, 18.845], [1.718, 9.897, 16.199], [3.396, 4.006, 21.777], [3.427, 0.898, 19.452], [6.706, 2.553, 19.746], [1.645, 0.17, 22.26], [4.859, 5.59, 20.114], [5.146, 5.42, 22.263], [5.146, 9.3, 23.736], [8.645, 0.171, 22.262], [6.896, 4.005, 21.779], [4.97, 9.43, 15.95], [3.04, 5.748, 16.326], [1.645, 9.301, 23.733], [8.62, 10.179, 20.174], [8.726, 5.758, 20.094], [3.397, 9.255, 21.778], [10.397, 2.756, 23.363], [9.515, 6.326, 11.692], [1.646, 5.421, 22.263], [1.645, 6.86, 23.788], [1.188, 1.091, 13.665], [0.13, 6.056, 19.089], [6.333, 1.853, 17.984], [1.754, 7.122, 13.569], [2.694, 2.739, 14.356], [5.852, 6.562, 12.664], [9.144, 0.694, 15.596], [5.616, 4.026, 13.164], [10.35, 6.546, 13.41], [1.684, 4.873, 15.06], [5.051, 8.747, 11.683], [3.319, 9.016, 16.835], [10.316, 2.845, 12.948], [3.795, 4.282, 17.56], [5.515, 0.81, 16.386], [5.979, 3.931, 16.708], [0.929, 7.871, 19.469], [6.068, 1.997, 13.184], [9.386, 3.308, 15.06], [4.546, 1.712, 14.949], [6.969, 2.172, 15.46]]}, "structure_after_r2SCAN": {"cell_angstrom": [10.5, 10.5, 29.0], "elements": "O O Si O O O O O O O Si O O O Si Si O O Si Si O O Si Si O O Si O Si Si O Si Si Si Si Si O Si Si O Si O Si O O O O O Si O O O O O O Si O O O O O O O Si O O Si O O O O O Hf O O Hf O O O O O Hf Hf Hf O Hf O O O O Hf O O O Hf O O Hf Hf O O O O O O O Hf O O O Hf Hf Hf O O O O O O O O Hf O O O Hf Hf Hf O Hf O Hf O O Hf O O O O Hf Hf Hf O O Zr O Zr Ca O O O O O O Zr Ca O Zr Ca O Ca O O O", "tags": "01011101001011010000100101111100011100000000010100001111011111011111100021121221221111222221221111221121121221112112212122112112122221121122122111111111111111111111", "positions_angstrom": [[8.918, 8.432, 8.391], [3.28, 0.374, 12.175], [9.775, 1.052, 7.157], [8.036, 10.232, 10.134], [7.613, 5.706, 14.316], [5.667, 0.539, 11.106], [4.837, 8.443, 7.989], [7.079, 6.198, 16.877], [6.283, 1.078, 8.605], [0.777, 1.049, 6.57], [8.352, 8.639, 9.906], [5.702, 6.305, 5.561], [0.774, 0.435, 11.211], [9.387, 7.957, 10.93], [7.134, 6.383, 6.433], [1.697, 0.021, 12.544], [3.78, 4.45, 5.306], [2.109, 9.531, 5.445], [1.842, 8.138, 6.286], [5.511, 2.351, 7.959], [8.738, 1.747, 13.059], [2.535, 3.349, 7.259], [4.111, 5.93, 5.956], [8.658, 3.421, 10.44], [6.579, 3.515, 7.736], [8.562, 7.956, 15.579], [0.44, 1.422, 9.976], [6.915, 7.984, 10.297], [8.843, 1.906, 14.654], [8.82, 8.823, 16.921], [4.159, 5.885, 7.58], [8.142, 3.76, 7.458], [2.794, 3.078, 8.828], [2.125, 4.835, 11.238], [5.659, 7.436, 11.174], [8.215, 6.365, 15.706], [8.94, 2.442, 6.858], [2.239, 0.499, 6.143], [9.228, 8.556, 6.8], [8.087, 7.658, 6.031], [5.133, 6.892, 8.424], [8.111, 5.044, 6.433], [3.501, 2.99, 5.995], [4.367, 2.756, 9.028], [4.866, 2.257, 6.485], [10.107, 2.675, 10.611], [2.849, 6.98, 5.638], [8.541, 4.522, 11.594], [3.508, 9.333, 8.318], [3.264, 0.193, 7.424], [6.653, 6.576, 7.975], [2.259, 8.384, 7.855], [4.847, 6.648, 9.997], [2.83, 6.107, 12.005], [0.564, 5.367, 11.052], [4.315, 10.101, 11.232], [0.204, 7.961, 6.343], [2.199, 3.531, 12.169], [7.469, 2.299, 10.572], [10.863, 4.025, 18.179], [1.743, 2.629, 15.982], [1.619, 8.946, 12.834], [8.663, 4.085, 8.969], [6.905, 0.859, 10.072], [3.565, 9.834, 9.827], [9.506, 5.563, 16.206], [6.102, 5.448, 13.611], [1.833, 1.894, 9.337], [2.547, 4.422, 9.707], [9.102, 10.183, 6.548], [2.8, 1.732, 5.212], [9.939, 0.973, 8.777], [10.969, 8.02, 23.02], [5.893, 0.226, 19.819], [5.219, 2.625, 19.615], [7.469, 2.772, 23.022], [2.668, 2.632, 19.29], [2.222, 4.066, 23.394], [3.969, 1.297, 21.633], [3.9, 9.34, 18.697], [10.968, 9.272, 21.436], [3.969, 2.771, 23.02], [0.643, 4.342, 16.101], [11.018, 9.692, 19.073], [10.336, 9.3, 17.157], [7.41, 6.201, 18.901], [9.219, 1.627, 23.446], [3.969, 6.548, 21.634], [7.47, 6.547, 21.634], [9.218, 9.316, 23.394], [9.22, 5.435, 21.922], [2.478, 5.542, 19.793], [10.97, 6.55, 21.63], [2.218, 1.625, 23.444], [0.85, 0.837, 15.969], [8.585, 7.892, 18.314], [3.133, 7.586, 15.116], [11.062, 2.517, 19.391], [3.969, 8.021, 23.021], [5.719, 1.625, 23.446], [2.097, 0.219, 19.864], [6.145, 7.901, 19.422], [10.969, 1.298, 21.634], [0.538, 1.082, 18.028], [5.092, 5.58, 14.876], [5.72, 6.875, 23.446], [4.006, 4.13, 19.204], [7.468, 9.271, 21.438], [10.968, 4.022, 21.44], [7.627, 9.893, 17.247], [4.12, 7.575, 19.516], [7.36, 9.49, 19.245], [7.47, 8.02, 23.021], [1.628, 5.905, 17.128], [9.197, 2.33, 19.914], [5.715, 4.066, 23.395], [9.216, 4.067, 23.396], [4.32, 0.834, 17.243], [7.469, 1.298, 21.634], [4.04, 7.105, 17.616], [9.222, 6.875, 23.446], [5.719, 0.185, 21.921], [7.373, 4.272, 18.535], [2.186, 9.977, 16.034], [3.969, 4.021, 21.436], [3.977, 0.931, 19.146], [7.293, 2.567, 19.419], [2.218, 0.186, 21.919], [5.433, 5.606, 19.784], [5.719, 5.436, 21.922], [5.718, 9.315, 23.394], [9.218, 0.186, 21.921], [7.469, 4.02, 21.438], [5.463, 9.396, 15.704], [3.505, 5.817, 16.115], [2.217, 9.316, 23.392], [9.195, 10.174, 19.81], [9.268, 5.826, 19.77], [3.969, 9.27, 21.437], [10.969, 2.771, 23.022], [9.581, 6.242, 11.889], [2.218, 5.436, 21.922], [2.218, 6.875, 23.446], [1.327, 1.041, 13.744], [0.687, 6.087, 18.897], [6.894, 1.856, 17.672], [1.982, 7.083, 13.531], [3.239, 2.82, 14.117], [6.149, 6.607, 12.446], [9.444, 0.604, 15.39], [5.786, 4.054, 12.953], [10.549, 6.543, 13.514], [2.114, 5.053, 14.772], [4.795, 8.669, 11.787], [3.799, 9.053, 16.589], [10.675, 2.877, 12.804], [4.298, 4.302, 17.25], [6.018, 0.783, 16.094], [6.477, 3.95, 16.468], [1.447, 7.922, 19.132], [6.477, 2.066, 12.961], [9.878, 3.159, 14.932], [4.988, 1.583, 14.621], [7.36, 2.247, 15.163]]}, "run_times": ["melt and quench of 2 cells with the learned potential PET-MAD, 64 runs (164 atoms): 1,963 to 5,732 s each on 4 vCPUs (AMD EPYC, Intel Xeon).", "r²SCAN relaxation, 127 runs (164 atoms): 104 to 916 s each on 16 vCPUs (AMD EPYC, Intel Xeon).", "HSE06 single point, 4 runs (164 atoms): 477 to 692 s each on 16 vCPUs (AMD EPYC, Intel Xeon)."]}